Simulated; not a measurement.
{"formula": "Ir2Zn6Ga", "space_group": "C2/m", "property": "optical response and colour of a metal", "method": {"name": "r²SCAN", "program": "dft", "known_error": "In our tests on 21 metals, its reflectance near 633 nm missed the measured one by 4 percentage points in the median, but by 19 to 28 in copper, TiN and AuAl₂, and in an earlier test by 38 in VN."}, "notes": ["The spectrum is that of independent particles, without local fields or spin–orbit coupling. The free electrons' damping isn't calculated, but taken as 0.1 eV. The transitions between bands are smeared by 0.1 eV, and their lifetimes, which would smooth peaks and dips, are left out.", "A reflectance is a flat surface's at normal incidence, and the colour is that of its mirror reflection in daylight. They and ε are means over polarisations. The film is free-standing and has that mean ε, and the sunlight is AM1.5G. The sphere is far smaller than the wavelength, and a value for a range is a mean over photon energy.", "The lowest plasmon is taken as the first energy at which ε₁ rises through zero with an ε₂ under 2, or under 5 if that zero is sharp. The strongest peak of energy loss can lie far higher. Over 8 eV ε₁ often grazes zero, so the plasmon can be many eV wide, and another zero could have counted. Its energy hasn't been tested against measurement."], "values": {"unscreened_plasma_energy_of_free_electrons_eV": 5.58, "least_unscreened_plasma_energy_over_polarisations_eV": 4.73, "polarisation_of_plasmon_and_onset": "in the direction in which the crystal conducts best", "lowest_plasmon_eV": 15.8, "interband_onset_eV": null, "reflectance_percent": {"450 nm": 49, "550 nm": 50, "633 nm": 50, "650 nm": 50}, "permittivity_at_633_nm": {"ε1": 4.7, "ε2": 16}, "interband_ε2": {"0.5 eV": 48, "0.75 eV": 44, "1 eV": 30, "1.25 eV": 18, "1.5 eV": 13, "2 eV": 16, "3 eV": 16, "5 eV": 11}, "colour_CIELAB": {"L*": 76, "a*": -1, "b*": 1, "C*": 1}, "sunlight_absorbed_by_an_opaque_piece_percent": 41, "daylight_through_a_10_nm_film_percent": 25, "width_of_hyperbolic_range_eV": 0.0, "absorption_of_a_small_sphere_in_water_um2_per_um3": {"400 to 700 nm": 15, "700 to 1350 nm": 6.2}, "mean_interband_ε2_from_800_to_2500_nm": 30}, "structure": {"cell": {"a": 11.973, "b": 3.792, "c": 5.858, "beta": 110.37}, "sites": [["Ir", "4i", 0.4466, 0, 0.6957], ["Zn", "4i", 0.1046, 0, 0.6524], ["Zn", "4i", 0.2268, 0, 0.3444], ["Zn", "4i", 0.326, 0, 0.9989], ["Ga", "2a", 0, 0, 0]], "relaxed_in": "r²SCAN", "starting_structure": "a calculated one from the Alexandria database"}, "ground_state": {"method": "r²SCAN", "program": "dft", "energy_above_hull_meV_per_atom": 87, "magnetic_order": "none"}, "notes_on_the_results": {"notes": ["The free electrons' plasma energy is 5.58 eV (6.9 along b, 4.9 at 39° from c and 4.7 at 18° from a). The plasmon is given for light polarised in the direction in which the crystal conducts best. That polarisation's ε₁ first rises through zero at 3.09 eV, but with an ε₂ of 12 that is too damped to count as a plasmon. The lowest zero that is sharp, or has little loss, is the plasmon at 15.80 eV.", "Up to 8 eV, the mean ε₂ of the transitions between bands has a local peak of 18 at 2.3 eV. For light polarised in the direction in which the crystal conducts best, the ε₂ of the transitions between bands is already over 1 at 0.3 eV, the lowest energy that is looked at, so no onset is given. A clear window, in which it stays under 1 just above the plasmon, is looked for only where the plasmon lies under 5 eV.", "At 633 nm, by axis, ε is −5.6 + 11i along b, 8.8 + 18i at 15° from a and 11 + 19i at 36° from c. Depending on the polarisation, the reflectance runs from 44 to 57%, a contrast of 13 points.", "The absorption of a small sphere of it in water has no strong, clear peak between 0.5 and 5 eV, but rises to 50 μm² per μm³ by 5 eV. The sphere's plasmon needs ε₁ near −3.5 and a small ε₂.", "From 1.40 eV to 4.66 eV, ε₁ is negative for one polarisation and positive for another. But to count as hyperbolic it has to be larger in size than ε₂ in both, and no such range is 0.05 eV wide. Within that stretch it comes nearest at 1.88 eV, where ε is −7.0 + 11i along b and 10 + 18i at 10° from c."]}, "run_times": {"this_property": ["r²SCAN single point with independent-particle optics (9 atoms, 512 k-points, 256-point k-mesh for the optics, 112 bands, k·p interpolation between the k-points): 3.0 min on 4 vCPUs (Intel Xeon)."]}}